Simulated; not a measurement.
{"formula": "RbLi2AcBr6", "space_group": "R-3", "property": "effective masses", "method": {"name": "r²SCAN+rVV10 without spin–orbit coupling or phonons, as the bare bands' conductivity masses, averaged over each edge's carriers at 300 K", "program": "The DFT code and BoltzTraP2 26.3.1"}, "notes": ["A carrier's mass is the harmonic mean over directions.", "The distance to the next band is the least at one k-point, among the states within 0.1 eV of the edge.", "Spin–orbit coupling on its heavy atoms can change the masses markedly.", "Spin–orbit coupling splits a degenerate valence top, and can make the holes' density-of-states mass lighter.", "Values are capped at 50 mₑ. A heavier mass is only rough, and the interpolation's noise can make it far too light.", "The remaining notes are on the crystal's structure and ground state.", "The gap of a halide in r²SCAN+rVV10 is typically 25 to 35% too narrow, by our tests.", "With spin–orbit coupling a gap in r²SCAN+rVV10 is usually too narrow, so it needn't be nearer the real one than the gap without."], "caution": "Some of these results are doubtful; see the notes after them.", "values": {"electron_mass_mₑ": 0.46, "electron_masses_by_direction_mₑ": {"in the ab plane": 0.44, "along c": 0.49}, "electron_density_of_states_mass_mₑ": 0.45, "effective_density_of_conduction_states_at_300_K_per_cm3": 7.5e+18, "conduction_bottom_at": "Γ", "distance_to_the_next_conduction_band_eV": 0.6, "hole_mass_mₑ": 4.9, "hole_masses_by_direction_mₑ": {"in the ab plane": 3.3, "along c": "over 50"}, "hole_density_of_states_mass_mₑ": 8.9, "effective_density_of_valence_states_at_300_K_per_cm3": 6.7e+20, "valence_top_at": "Γ", "distance_to_the_next_valence_band_eV": 0.0}, "structure": {"cell": {"a": 7.162, "c": 24.498}, "sites": [["Rb", "3a", 0, 0, 0], ["Li", "6c", 0, 0, 0.1706], ["Ac", "3b", 0, 0, 0.5], ["Br", "18f", 0.0024, 0.361, 0.4352]], "relaxed_in": "r²SCAN+rVV10", "starting_structure": "a calculated one from the Alexandria database"}, "ground_state": {"method": "r²SCAN+rVV10", "program": "dft", "energy_above_hull_meV_per_atom": 92, "magnetic_order": "none"}, "notes_on_the_results": {"notes": ["Holes, whose edge lies at Γ: 3.27 mₑ in the ab plane and 340 along c, with a harmonic mean of 4.89. Their density-of-states mass, with all bands and valleys, is 8.90 mₑ. Two bands meet at the edge, to within 5 meV."], "on_the_method": {"known_error": "We have no test on bands as narrow as its holes', whose masses depend strongly on the functional, and whose real carriers often hop as small polarons, while in our tests the electrons' masses of 12 semiconductors were 8% off HSE06's."}}, "run_times": {"this_property": ["r²SCAN+rVV10 single point with band energies, 2 runs (10 atoms, 25 k-points): 28 s (bands at 1 k-point) and 52 s (bands at 35 k-points) on 4 vCPUs (Intel Xeon).", "r²SCAN+rVV10 single point with band energies, 4 runs (10 atoms, 25 k-points): from 33 s (bands at 240 k-points) to 50 s (bands at 320 k-points) on 16 vCPUs (Intel Xeon), summing to 2.7 min.", "BoltzTraP2, band interpolation and Boltzmann transport (10 atoms, 10 bands, 404 irreducible k-points): 6 s on 4 vCPUs (Intel Xeon).", "Together these used 49 vCPU-minutes."]}}